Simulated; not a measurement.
{"material": "amorphous SiO₂/largely crystalline HfO₂ with an oxide layer of 50% Ce and 50% Ge", "family": "dipole layers between amorphous silica and largely crystalline hafnia", "design": {"dopant": "Ge", "codopant": "Ce", "share": 50}, "added_cations_1e14_per_cm2": {"Ce": 3.63, "Ge": 3.63}, "method": "Learned potentials made this structure. NEP89 quenched the two films, and PET-MAD relaxed them, and then, with every mass set to 25 u, melted the middle of the stack at 5000 K, held it at 3200 K for 4.5 ps, cooled it to 1400 K in 9 ps and then to 100 K, and relaxed it. r²SCAN at 500 eV (PAW, Γ point, dipole correction) then relaxed it for up to 12 steps, towards 0.12 eV/Å. Atoms tagged 0 stayed where the potentials put them, and those tagged 2 moved as one body. The undoped stacks' and crystalline oxides' values were calculated beforehand in the DFT code, with the same PAW files. A threshold shift is the vacuum step of a blank, which is the same stack with a layer of HfO₂, less this stack's.", "check_against_measurements": "This method missed its check: for six elements, differences between mean shifts were 0.32 V off, where 0.25 was allowed and predicting no change gives 0.44. That supports a large change's direction, and not its size. The other quantities are unchecked. No measured shift was compared for Ce. No measured shift was compared for Ge.", "limits": "There is no silicon channel, gate metal or fixed charge, and the layer was put at the interface by hand. The potentials have no explicit long-range electrostatics. PET-MAD's energies favour large dipoles more than r²SCAN's do, so it probably exaggerates differences between layers. The slab's free faces can set its gap. The melt's height is fixed by an assumed volume for each oxide, which the added thickness mostly repeats.", "note": "This is one small glass. Its step scatters from glass to glass by 0.6 to 1.2 V, depending on the layer, so only the mean of many is a prediction. A state's shares are as the DFT code divides it among the atoms, and another division would give other shares.", "zero_of_the_shifts": "The blank only adds HfO₂ to HfO₂, which should shift nothing, yet its vacuum step lies 0.26 ± 0.05 V from that of the stack with no layer, for an unknown cause. So the zero of these shifts is unsure by about that much, and those from the blank were mostly more negative than the measured ones.", "threshold_shift_of_all_cells_V": {"mean": -0.392, "standard_error": 0.061, "cells": 122, "mean_from_the_stack_with_no_layer": -0.126}, "r2SCAN": {"vacuum_step_hafnia_less_silica_eV": -1.734, "slab_gap_eV": 1.125, "highest_filled_state_shares": {"O": 0.93, "Si": 0.0, "Hf": 0.04, "Ge": 0.0, "Ce": 0.02}, "lowest_empty_state_shares": {"O": 0.04, "Si": 0.0, "Hf": 0.0, "Ge": 0.0, "Ce": 0.96}, "threshold_shift_V": -0.124, "largest_force_left_eV_per_angstrom": 0.069, "dopants": {"Ce": {"effective_coordination_number": 5.38, "oxygen_bond_angstrom": 2.246, "share_of_its_oxygens_on_Si": 0.33, "share_of_its_oxygens_on_Hf": 0.57}, "Ge": {"effective_coordination_number": 4.15, "oxygen_bond_angstrom": 1.772, "share_of_its_oxygens_on_Si": 0.2, "share_of_its_oxygens_on_Hf": 0.53}}, "Si_O_Si_bridges": 43, "oxygens_on_one_Si": 10, "O_O_bonds": 0}, "structure_from_the_learned_potentials": {"cell_angstrom": [10.5, 10.5, 29.0], "elements": "O O Si O Si O O O O O Si Si O O O O O O O Si O O Si O O O O O Si O O O O Si O Si O Si O O Si O O O Si O O O Si O Si Si Si Si Si O O O O O O O O O Si Si Si Si O Si O Si Hf O O O Hf Hf O O O O O O Hf Hf O O O O O O O O O O O O O O O Hf Hf O O Hf Hf O O Hf Hf O O O Hf O O Hf Hf Hf O Hf O O O O O Hf O O Hf Hf O Hf O O O O Hf Hf O O Hf Hf O O Ge O Ge Ce Ce O Ce Ge O O O O O O O O O O O Ge Ce O", "tags": "000100110111100000111011001101010000010101100100101111111100111110000000112212212121222121111221222222112111122221221122112121122211211112121112111111111111111111111111", "positions_angstrom": [[3.497, 2.172, 6.1], [4.709, 10.22, 8.427], [0.591, 2.062, 8.462], [7.295, 2.459, 8.844], [2.102, 1.363, 6.111], [1.678, 7.81, 5.003], [0.844, 1.994, 10.084], [2.891, 3.404, 11.011], [9.574, 1.588, 8.119], [8.628, 0.762, 10.471], [7.197, 3.944, 9.387], [9.844, 4.981, 10.541], [6.252, 3.926, 10.706], [1.025, 2.388, 5.445], [9.637, 4.157, 6.193], [4.038, 8.484, 5.655], [7.383, 0.137, 8.07], [5.687, 0.768, 6.26], [3.441, 5.679, 10.146], [2.317, 4.901, 10.985], [9.633, 6.592, 10.4], [10.448, 8.305, 8.736], [4.548, 1.04, 9.412], [8.778, 4.26, 9.595], [1.365, 6.654, 7.383], [8.922, 6.267, 7.814], [7.733, 8.032, 9.487], [2.393, 7.93, 9.646], [2.509, 8.99, 5.761], [8.285, 10.317, 13.011], [2.26, 10.498, 5.235], [5.162, 7.57, 10.325], [4.19, 7.248, 8.031], [8.236, 1.189, 8.938], [9.948, 6.637, 5.468], [6.011, 10.142, 7.402], [7.526, 5.428, 5.774], [3.822, 7.13, 9.578], [5.747, 3.474, 6.175], [7.3, 6.633, 11.69], [4.978, 2.168, 6.715], [7.337, 8.07, 14.036], [9.435, 4.644, 12.052], [4.911, 2.234, 8.358], [9.001, 5.64, 6.322], [6.502, 9.116, 11.686], [5.216, 6.1, 6.135], [1.629, 1.094, 7.659], [2.211, 1.922, 11.026], [0.963, 3.523, 7.822], [6.695, 7.794, 10.759], [9.152, 7.345, 9.033], [5.964, 2.591, 11.618], [1.672, 5.363, 14.024], [6.932, 9.441, 13.193], [3.109, 0.926, 10.106], [0.899, 4.799, 10.213], [2.241, 1.578, 12.61], [6.573, 4.87, 8.228], [2.074, 9.091, 7.313], [5.769, 10.164, 14.049], [5.536, 1.326, 10.675], [9.86, 1.81, 12.765], [0.286, 4.56, 14.223], [8.578, 1.134, 12.071], [6.244, 4.941, 6.621], [4.938, 7.596, 6.663], [1.471, 7.997, 8.309], [6.199, 8.6, 6.935], [1.042, 6.544, 5.784], [1.518, 5.007, 5.5], [0.704, 3.779, 6.22], [9.818, 9.222, 19.802], [4.53, 10.495, 20.241], [6.341, 6.533, 22.182], [9.841, 4.01, 21.992], [6.205, 4.042, 19.641], [8.09, 5.418, 22.474], [8.086, 9.297, 23.928], [6.967, 1.837, 15.129], [6.34, 4.008, 21.99], [8.327, 0.264, 20.365], [2.84, 6.532, 22.184], [4.569, 0.81, 16.185], [4.59, 5.418, 22.474], [1.089, 0.17, 22.46], [8.093, 6.858, 23.994], [8.961, 3.422, 15.809], [9.839, 1.289, 22.174], [9.69, 8.231, 15.725], [9.883, 5.41, 17.984], [0.067, 7.78, 13.311], [2.375, 4.654, 18.064], [4.588, 9.298, 23.932], [4.59, 6.857, 23.997], [0.66, 0.165, 20.301], [6.337, 9.261, 21.979], [4.588, 4.044, 23.943], [9.84, 6.535, 22.172], [4.588, 1.602, 23.989], [9.84, 9.264, 21.977], [6.341, 8.007, 23.565], [6.828, 3.704, 15.642], [4.533, 5.025, 20.436], [2.84, 9.258, 21.978], [10.266, 2.544, 14.54], [10.04, 1.967, 20.149], [6.205, 0.537, 18.258], [5.357, 8.229, 19.195], [1.089, 5.418, 22.473], [9.84, 8.006, 23.559], [1.091, 4.044, 23.945], [1.089, 1.601, 23.991], [2.853, 4.465, 14.657], [2.84, 8.007, 23.565], [2.839, 1.285, 22.173], [1.41, 5.334, 20.376], [4.204, 1.024, 18.279], [9.84, 2.751, 23.572], [6.34, 2.75, 23.571], [7.472, 7.053, 16.859], [6.768, 6.894, 18.685], [8.088, 4.044, 23.947], [8.384, 3.064, 19.689], [2.838, 4.008, 21.989], [7.073, 3.697, 17.62], [2.706, 10.057, 18.174], [4.588, 0.169, 22.458], [1.085, 6.857, 23.994], [6.339, 1.285, 22.176], [1.206, 0.723, 16.995], [2.851, 3.778, 19.85], [8.089, 1.602, 23.993], [1.065, 6.143, 18.672], [10.021, 9.902, 17.863], [1.558, 9.594, 15.617], [2.743, 7.188, 18.021], [1.088, 9.296, 23.931], [9.088, 3.646, 17.831], [8.089, 0.172, 22.459], [2.563, 2.003, 17.756], [4.974, 7.028, 15.52], [6.492, 9.881, 19.769], [2.84, 2.751, 23.568], [5.421, 5.456, 18.139], [7.379, 9.754, 16.267], [0.774, 8.245, 14.868], [7.282, 5.476, 14.63], [6.679, 7.015, 15.331], [3.526, 2.324, 14.33], [8.923, 6.389, 13.068], [0.778, 7.899, 19.67], [3.089, 8.614, 19.616], [6.176, 0.393, 15.635], [1.273, 2.726, 20.332], [4.969, 2.841, 12.868], [1.744, 6.707, 15.028], [4.873, 3.707, 15.846], [2.047, 5.587, 12.445], [7.382, 2.196, 12.276], [7.469, 5.587, 20.015], [4.608, 2.695, 19.392], [10.326, 2.06, 18.09], [7.979, 8.416, 19.401], [1.506, 2.009, 15.346], [9.13, 9.79, 16.315], [3.784, 5.565, 16.597], [9.844, 0.749, 15.657]]}, "structure_after_r2SCAN": {"cell_angstrom": [10.5, 10.5, 29.0], "elements": "O O Si O Si O O O O O Si Si O O O O O O O Si O O Si O O O O O Si O O O O Si O Si O Si O O Si O O O Si O O O Si O Si Si Si Si Si O O O O O O O O O Si Si Si Si O Si O Si Hf O O O Hf Hf O O O O O O Hf Hf O O O O O O O O O O O O O O O Hf Hf O O Hf Hf O O Hf Hf O O O Hf O O Hf Hf Hf O Hf O O O O O Hf O O Hf Hf O Hf O O O O Hf Hf O O Hf Hf O O Ge O Ge Ce Ce O Ce Ge O O O O O O O O O O O Ge Ce O", "tags": "000100110111100000111011001101010000010101100100101111111100111110000000112212212121222121111221222222112111122221221122112121122211211112121112111111111111111111111111", "positions_angstrom": [[3.497, 2.172, 6.1], [4.709, 10.22, 8.427], [0.591, 2.062, 8.462], [7.299, 2.458, 8.865], [2.102, 1.363, 6.111], [1.678, 7.81, 5.003], [0.854, 1.988, 10.073], [2.975, 3.347, 10.889], [9.574, 1.588, 8.119], [8.599, 0.66, 10.433], [7.24, 3.958, 9.368], [9.92, 4.946, 10.465], [6.33, 3.947, 10.708], [1.025, 2.388, 5.445], [9.637, 4.157, 6.193], [4.038, 8.484, 5.655], [7.383, 0.137, 8.07], [5.687, 0.768, 6.26], [3.521, 5.62, 10.008], [2.41, 4.845, 10.85], [9.675, 6.561, 10.361], [10.448, 8.305, 8.736], [4.552, 1.038, 9.416], [8.833, 4.242, 9.531], [1.365, 6.654, 7.383], [8.922, 6.267, 7.814], [7.748, 8.043, 9.468], [2.39, 7.894, 9.651], [2.509, 8.99, 5.761], [8.278, 10.268, 13.0], [2.26, 10.498, 5.235], [5.156, 7.58, 10.327], [4.19, 7.248, 8.031], [8.236, 1.189, 8.938], [9.948, 6.637, 5.468], [6.011, 10.142, 7.402], [7.526, 5.428, 5.774], [3.832, 7.124, 9.564], [5.747, 3.474, 6.175], [7.353, 6.617, 11.599], [4.978, 2.168, 6.715], [7.48, 7.952, 13.88], [9.542, 4.616, 11.984], [4.911, 2.234, 8.358], [9.001, 5.64, 6.322], [6.508, 9.101, 11.675], [5.216, 6.1, 6.135], [1.629, 1.094, 7.659], [2.213, 1.911, 11.006], [0.963, 3.523, 7.822], [6.698, 7.793, 10.729], [9.158, 7.348, 9.017], [6.059, 2.595, 11.584], [1.86, 5.22, 13.854], [6.944, 9.363, 13.197], [3.132, 0.868, 10.158], [0.968, 4.783, 10.12], [2.162, 1.682, 12.615], [6.573, 4.87, 8.228], [2.074, 9.091, 7.313], [5.777, 9.927, 14.149], [5.56, 1.339, 10.669], [9.962, 1.649, 12.572], [0.527, 4.356, 14.045], [8.601, 1.036, 12.018], [6.244, 4.941, 6.621], [4.938, 7.596, 6.663], [1.471, 7.997, 8.309], [6.199, 8.6, 6.935], [1.042, 6.544, 5.784], [1.518, 5.007, 5.5], [0.704, 3.779, 6.22], [9.965, 9.024, 19.463], [4.674, 10.276, 19.892], [6.42, 6.328, 21.814], [9.92, 3.804, 21.624], [6.305, 3.865, 19.3], [8.169, 5.212, 22.106], [8.165, 9.091, 23.56], [6.993, 1.544, 15.1], [6.419, 3.803, 21.622], [8.39, 0.086, 19.988], [2.919, 6.327, 21.815], [4.509, 0.734, 16.024], [4.668, 5.213, 22.106], [1.168, -0.035, 22.092], [8.172, 6.652, 23.626], [9.099, 3.177, 15.423], [9.918, 1.084, 21.806], [9.898, 8.034, 15.389], [9.981, 5.198, 17.643], [0.344, 7.737, 13.01], [2.482, 4.478, 17.687], [4.666, 9.092, 23.564], [4.669, 6.652, 23.629], [0.728, 0.004, 19.945], [6.416, 9.055, 21.61], [4.667, 3.838, 23.575], [9.919, 6.33, 21.804], [4.667, 1.396, 23.62], [9.919, 9.058, 21.608], [6.42, 7.802, 23.196], [6.968, 3.46, 15.236], [4.588, 4.829, 20.065], [2.919, 9.053, 21.61], [10.556, 2.363, 14.283], [10.07, 1.825, 19.837], [6.233, 0.186, 17.736], [5.507, 7.998, 18.884], [1.168, 5.212, 22.105], [9.919, 7.8, 23.191], [1.17, 3.839, 23.577], [1.168, 1.396, 23.623], [3.068, 4.348, 14.465], [2.919, 7.801, 23.197], [2.918, 1.079, 21.804], [1.511, 5.143, 19.989], [4.227, 0.84, 18.088], [9.919, 2.546, 23.204], [6.418, 2.545, 23.202], [7.704, 6.819, 16.594], [6.966, 6.686, 18.399], [8.167, 3.838, 23.578], [8.412, 2.881, 19.302], [2.917, 3.803, 21.621], [7.194, 3.59, 17.208], [2.79, 9.847, 17.929], [4.667, -0.037, 22.09], [1.164, 6.651, 23.626], [6.418, 1.08, 21.808], [1.304, 0.545, 16.837], [2.897, 3.515, 19.471], [8.168, 1.396, 23.624], [1.166, 5.933, 18.295], [10.186, 9.685, 17.536], [1.771, 9.466, 15.369], [2.876, 7.006, 17.713], [1.167, 9.091, 23.562], [9.172, 3.449, 17.443], [8.168, -0.034, 22.091], [2.572, 1.867, 17.881], [5.151, 6.909, 15.293], [6.616, 9.646, 19.416], [2.918, 2.545, 23.2], [5.582, 5.306, 17.857], [7.599, 9.495, 16.045], [1.013, 8.13, 14.598], [7.428, 5.316, 14.333], [6.85, 6.813, 15.1], [3.705, 2.183, 14.304], [9.079, 6.449, 12.883], [0.914, 7.698, 19.32], [3.225, 8.326, 19.313], [6.23, 0.154, 15.781], [1.278, 2.587, 20.098], [5.132, 2.868, 12.87], [1.893, 6.556, 14.851], [5.032, 3.545, 15.66], [2.202, 5.542, 12.303], [7.477, 2.179, 12.244], [7.62, 5.39, 19.743], [4.791, 2.478, 19.129], [10.38, 1.859, 17.79], [8.114, 8.232, 19.108], [1.731, 1.905, 15.339], [9.314, 9.593, 15.968], [3.964, 5.441, 16.339], [10.069, 0.556, 15.365]]}, "run_times": ["melt and quench of 2 cells with the learned potential PET-MAD, 64 runs (168 atoms): 2,917 to 5,629 s each on 4 vCPUs (AMD EPYC, Intel Xeon).", "r²SCAN relaxation, 128 runs (168 atoms): 474 to 12,619 s each on 16 vCPUs (AMD EPYC, Intel Xeon).", "HSE06 single point, 4 runs (168 atoms): 518 to 1,249 s each on 16 vCPUs (AMD EPYC, Intel Xeon)."]}